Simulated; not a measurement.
{"formula": "AgAu2Zn8", "space_group": "Immm", "property": "relaxed structure and formation energy", "method": {"name": "r²SCAN", "program": "our DFT code", "known_error": "On alloys and other crystals with few anions or none in our tests, it missed measured formation enthalpies by 0.05 eV per atom and volumes by 1.5% on average. Its competing phases and elements may have used any of our builds. Put on one zero, their energies agreed within 0.13 meV per atom in nine of ten, but about one magnetic run in fifty ended in another state."}, "notes": ["The values with spin–orbit coupling rest on a further run, with no atom moved. All the others leave it out. In our tests on six compounds, our DFT code and VASP differed by 0.01 eV per atom on average in the coupling's effect on the formation energy.", "The hull is built from a list of measured and predicted phases of these elements, in the same method. Most of those were relaxed by a learned potential and then loosely by DFT, which in a few left the potential's cell as it was.", "In our tests the cohesive energies of 22 transition metals missed by 0.4 eV per atom on average, and a compound carries its elements' errors in proportion.", "The states at the Fermi level are averaged over about 0.1 eV.", "A label such as Zn1 counts that element's sites, in the structure's order.", "The formation energy is relative to fcc Ag, fcc Au and hcp Zn.", "Our list of phases has no other structure of this formula, so none was compared."], "values": {"formation_energy_eV_per_atom": -0.109, "energy_above_hull_meV_per_atom": 35, "cohesive_energy_eV_per_atom": 2.06, "band_gap_eV": 0.0, "states_at_fermi_level_per_eV_per_atom": 0.22, "unenhanced_sommerfeld_coefficient_mJ_per_K2_per_mol_of_atoms": 0.51, "density_g_per_cm3": 9.95, "volume_Å3_per_atom": 15.55, "magnetic_order": "none", "formation_energy_with_spin_orbit_eV_per_atom": -0.121, "band_gap_with_spin_orbit_eV": 0.0, "states_at_fermi_level_with_spin_orbit_per_eV_per_atom": 0.22, "dimensions_of_bonding": 3, "is_polar": false, "nearest_neighbours_Å": {"Au–Zn": 2.66, "Ag–Zn": 2.69}, "neighbours": {"Ag": "12 Zn (8 at 2.69 and 4 at 2.99 Å)", "Au": "10 Zn (6 at 2.66, 2 at 2.69 and 2 at 2.72 Å)", "Zn1": "2 Au at 2.66 Å, 7 Zn (4 at 2.67, 2 at 2.74 and 1 at 3.07 Å) and 2 Ag at 2.99 Å", "Zn2": "2 Ag at 2.69 Å, 2 Au at 2.69 Å and 8 Zn (2 at 2.71, 2 at 2.74 and 4 at 2.95 Å) [distorted cuboctahedron]", "Zn3": "3 Au (2 at 2.66 and 1 at 2.72 Å), 8 Zn at 2.67 to 3.17 Å and 1 Ag at 2.69 Å"}, "shortest_distances_of_other_pairs_Å": {"Ag–Au": 3.41}, "lowest_mixture_of_other_formulas": [{"formula": "AuZn3", "space_group": "Pm-3n", "share_of_atoms": 0.727, "formation_energy_eV_per_atom": -0.18, "structure_is_from": "the Materials Project"}, {"formula": "AgZn2", "space_group": "Fd-3m", "share_of_atoms": 0.273, "formation_energy_eV_per_atom": -0.048, "structure_is_by_analogy": true}], "energy_above_that_mixture_meV_per_atom": 35}, "structure": {"cell": {"a": 4.159, "b": 7.366, "c": 11.169}, "sites": [["Ag", "2a", 0, 0, 0], ["Au", "4i", 0, 0, 0.3057], ["Zn", "4h", 0, 0.2086, 0.5], ["Zn", "4j", 0.5, 0, 0.1525], ["Zn", "8l", 0, 0.2849, 0.1504]], "relaxed_in": "r²SCAN", "before_relaxation": {"source": "a calculated one from the Alexandria database", "space_group": "Immm", "cell": {"a": 4.131, "b": 7.751, "c": 11.224}, "sites": [["Ag", "2a", 0, 0, 0], ["Au", "4i", 0, 0, 0.3097], ["Zn", "4h", 0, 0.21, 0.5], ["Zn", "4j", 0.5, 0, 0.1536], ["Zn", "8l", 0, 0.2783, 0.1541]]}}, "notes_on_the_results": {"notes": ["DFT reaches this structure both by itself and after a learned potential has taken the relaxation's first steps. No distortion of lower symmetry was looked for, except any that an order of spins or orbitals brings, so the crystal may be unstable against one.", "No lower state came from starting with parallel spins."]}, "run_times": {"relaxation_and_ground_state": ["The learned potential PET-MAD, first guess at the structure, which DFT may not use (11 atoms): 16 s on 4 vCPUs (AMD EPYC).", "Our DFT code, r²SCAN single point, 4 runs (11 atoms): from 11 s (288 k-points, light settings) to 23 s (540 k-points) on 4 vCPUs (AMD EPYC), summing to 61 s.", "Our DFT code, r²SCAN single point, 2 runs (11 atoms, 288 k-points, spin-polarised, light settings): 8 to 9 s each on 16 vCPUs (AMD EPYC).", "Our DFT code, r²SCAN relaxation, 2 runs (11 atoms): 17 s (288 k-points, 9 steps) and 34 s (540 k-points, 11 steps) on 16 vCPUs (AMD EPYC).", "Our DFT code, r²SCAN relaxation (11 atoms, 96 k-points, 5 steps): 20 s on 4 vCPUs (AMD EPYC).", "Our DFT code, r²SCAN single point with band energies (11 atoms, 288 k-points, bands at 233 k-points): 14 s on 16 vCPUs (AMD EPYC).", "Our DFT code, r²SCAN single point with density of states (11 atoms, 135 k-points, 1,080-point k-mesh for the density of states): 12 s on 16 vCPUs (AMD EPYC).", "Our DFT code, r²SCAN+SOC single point with density of states (11 atoms, 135 k-points, 1,080-point k-mesh for the density of states): 31 s on 16 vCPUs (AMD EPYC).", "Together these used 40 vCPU-minutes."]}}